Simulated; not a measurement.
{"formula": "Sr3ZnPtO6", "space_group": "R-3c", "property": "band gap", "method": {"name": "HSE06, without phonons or spin–orbit coupling, but for the values that name the coupling", "program": "dft", "known_error": "We have no test on such crystals, and in our tests on nine compounds of Pd, Pt or Ir without moments, none an oxide, fluoride or chloride, HSE06 missed the measured gap by 0.3 eV on average, either way."}, "notes": ["If this gap lies between the filled and the empty d levels of Pt, excitations within that shell can absorb light far below it.", "The change that spin–orbit coupling makes to the gap is from HSE06 made self-consistent with it.", "Coordinates of k are in the reciprocal axes of the conventional cell."], "structure": {"cell": {"a": 9.6, "c": 11.244}, "sites": [["Sr", "18e", 0.3642, 0, 0.25], ["Zn", "6a", 0, 0, 0.25], ["Pt", "6b", 0, 0, 0], ["O", "36f", 0.0203, 0.1728, 0.3861]], "relaxed_in": "r²SCAN", "starting_structure": "a measured one from the Crystallography Open Database"}, "values": {"band_gap_eV": 4.39, "gap_type": "indirect", "valence_top_at": "zone-boundary point k = (0.5, 0.5, 0)", "conduction_bottom_at": "Γ", "least_direct_gap_eV": 4.49, "least_direct_gap_at": "zone-boundary point k = (0.5, 0.5, 0)", "band_gap_with_spin_orbit_eV": 4.28, "least_direct_gap_with_spin_orbit_eV": 4.34}, "ground_state": {"method": "r²SCAN", "program": "dft", "energy_above_hull_meV_per_atom": 0, "band_gap_eV": 3.09, "band_gap_with_spin_orbit_eV": 3.02, "magnetic_order": "none"}, "run_times": {"this_property": ["HSE06 single point with band energies, 2 runs (22 atoms, 3×3×3 k-mesh): 36 s (bands at 2 k-points) and 40 s (bands at 1 k-point) on 16 vCPUs (AMD EPYC).", "HSE06+SOC single point with band energies (22 atoms, 3×3×3 k-mesh, bands at 1 k-point): 3.6 min on 16 vCPUs (AMD EPYC).", "Together these used 78 vCPU-minutes."]}}